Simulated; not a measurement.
{"formula": "ScPS4", "space_group": "P-1", "property": "effective masses", "method": {"name": "r²SCAN+rVV10 without spin–orbit coupling or phonons, as the bare bands' conductivity masses, averaged over each edge's carriers at 300 K", "program": "The DFT code and BoltzTraP2 26.3.1", "known_error": "In our tests against HSE06 with spin–orbit coupling, r²SCAN's mean masses were 8% off for the electrons of 12 semiconductors and 13% off for the holes of nine, which were mostly too light."}, "notes": ["A carrier's mass is the harmonic mean over directions.", "The distance to the next band is the least at one k-point, among the states within 0.1 eV of the edge.", "Coordinates of k are in the reciprocal axes of the conventional cell.", "The remaining notes are on the crystal's structure and ground state.", "The gap in r²SCAN+rVV10 is typically 20 to 30% too narrow, by our tests."], "values": {"electron_mass_mₑ": 1.2, "electron_masses_by_direction_mₑ": {"at 25° from a": 0.81, "at 25° from the normal to the ac plane": 1.0, "at 17° from the normal to the ab plane": 5.1}, "electron_mass_within_layers_mₑ": 0.93, "electron_density_of_states_mass_mₑ": 2.2, "effective_density_of_conduction_states_at_300_K_per_cm3": 8e+19, "conduction_bottom_at": "near k = (0.08, 0.03, 0.27)", "distance_to_the_next_conduction_band_eV": 0.52, "hole_mass_mₑ": 1.5, "hole_masses_by_direction_mₑ": {"at 6° from b": 1.1, "at 6° from the normal to the ab plane": 1.4, "at 2° from the normal to the bc plane": 2.7}, "hole_mass_within_layers_mₑ": 1.6, "hole_density_of_states_mass_mₑ": 2.3, "effective_density_of_valence_states_at_300_K_per_cm3": 9e+19, "valence_top_at": "near k = (−0.34, 0.09, 0.15)", "distance_to_the_next_valence_band_eV": 0.01}, "structure": {"cell": {"a": 6.199, "b": 6.452, "c": 6.679, "alpha": 85.72, "beta": 88.61, "gamma": 81.59}, "sites": [["Sc", "2i", 0.2056, 0.1967, 0.0648], ["P", "2i", 0.3095, 0.7653, 0.8086], ["S", "2i", 0.0835, 0.0285, 0.7451], ["S", "2i", 0.1161, 0.5366, 0.7827], ["S", "2i", 0.4031, 0.7817, 0.0998], ["S", "2i", 0.423, 0.2612, 0.3677]], "relaxed_in": "r²SCAN+rVV10", "starting_structure": "a calculated one from the Materials Project"}, "ground_state": {"method": "r²SCAN+rVV10", "program": "dft", "energy_above_hull_meV_per_atom": 0, "magnetic_order": "none"}, "run_times": {"this_property": ["r²SCAN+rVV10 single point with band energies, 5 runs (12 atoms, 36 k-points): from 9 s (bands at 101 k-points) to 30 s (bands at 320 k-points) on 16 vCPUs, summing to 1.8 min.", "r²SCAN+rVV10 single point with band energies (12 atoms, 36 k-points, bands at 2 k-points): 15 s on 4 vCPUs (Intel Xeon).", "BoltzTraP2, band interpolation and Boltzmann transport (12 atoms, 5 bands, 591 irreducible k-points): 7 s on 4 vCPUs (Intel Xeon).", "Together these used 31 vCPU-minutes."]}}